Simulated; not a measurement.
{"formula": "Tl2CrPaS4", "space_group": "P2/m", "property": "plasma frequency and Fermi velocity", "method": {"name": "r²SCAN", "program": "The DFT code and BoltzTraP2 26.3.1", "known_error": "In our tests on 28 metals, its plasma frequencies missed the measured ones by 13% in the median and were mostly too high, most of all in the magnets Fe and FeSn, at 1.7 and 2.6 times the measured."}, "notes": ["BoltzTraP2 interpolated the bands from 2151 irreducible k-points. The sums over the Fermi surface are at 300 K, without spin–orbit coupling. The plasma frequency is Drude's, unscreened. All electrons are taken to have one mean free path λ, which isn't calculated. Correlations that make electrons heavier are left out.", "In reality an actinide's 5f bands are much changed by spin–orbit coupling and by correlation, which are left out, so these figures are only a rough guide wherever those bands reach the Fermi level.", "These are the figures of the magnetic order that is given, and can change much with that order.", "The remaining notes are on the crystal's structure and ground state.", "Few compounds of Pa have been made, so a missing competing phase is likelier than usual.", "A partly filled 5f shell has several states in r²SCAN, and a calculation can end in one that is up to 0.1 eV per atom above the lowest, with another gap and another ranking of the magnetic orders.", "r²SCAN puts the filled 5f levels of protactinium too high and the empty ones too low, which can close a gap, and then makes its magnetic order unreliable.", "Without a U, r²SCAN can turn an insulating sulfide or selenide with moments into a metal, as r²SCAN did GaV₄S₈ in our tests, though most such metals had no gap in HSE06 either.", "r²SCAN can give a metal moments that are too large, or that the real one lacks, and can choose the wrong order."], "caution": "The crystal's structure or ground state is in some doubt; see the notes after the results.", "structure": {"cell": {"a": 6.595, "b": 3.842, "c": 8.83, "beta": 118.84}, "sites": [["Tl", "1a", 0, 0, 0], ["Tl", "1e", 0.5, 0.5, 0], ["Cr", "1c", 0, 0, 0.5], ["Pa", "1h", 0.5, 0.5, 0.5], ["S", "2m", 0.4705, 0, 0.7035], ["S", "2n", 0.0318, 0.5, 0.3235]], "relaxed_in": "r²SCAN", "starting_structure": "a calculated one from the Alexandria database"}, "values": {"plasma_frequency_eV": 1.6, "rms_fermi_velocity_1e5_m_per_s": 2.99, "resistivity_times_mean_free_path_1e-16_ohm_m2": 60.9, "lowest_plasma_frequency_eV": 0.91, "highest_plasma_frequency_eV": 2.3, "resistivity_times_mean_free_path_along_best_axis_1e-16_ohm_m2": 31.2, "resistivity_times_mean_free_path_along_worst_axis_1e-16_ohm_m2": 166, "spin_polarisation_of_current_percent": 94}, "ground_state": {"method": "r²SCAN", "program": "dft", "energy_above_hull_meV_per_atom": 65, "magnetic_order": "ferromagnetic", "kind_of_order_is_decided_in_this_method": false}, "notes_on_the_results": {"notes": ["The plasma frequency is 2.30 eV along b, 1.24 at 4° from c and 0.91 at 4° from the normal to the bc plane, with a root mean square of 1.60.", "The resistivity times λ is 31.2 × 10⁻¹⁶ Ω m² along b, 89.2 at 6° from c and 166 at 6° from the normal to the bc plane, with a harmonic mean of 60.9.", "The mean plasma frequency is 1.57 eV for the majority spin and 0.27 eV for the minority spin, which add in squares. In these sums the two spins have 0.25 and 0.02 states per eV and atom, with root-mean-square velocities of 3.07 and 1.82 × 10⁵ m/s. With one relaxation time, the current's spin polarisation is 94%, in favour of the majority spin.", "The remaining notes are on the crystal's structure and ground state.", "The crystal's relaxation moved far from the starting structure.", "The ground state's moments on protactinium are the spins alone, without the orbital moments that spin–orbit coupling brings. The real moments on protactinium, and their order, may be quite different, or they may vanish.", "The magnetic order is undecided, since the lowest states are too close to rank with confidence.", "Spin–orbit coupling takes the ground state's density of states at the Fermi level from 0.27 to 0.32 per eV per atom."]}, "run_times": {"this_property": ["r²SCAN single point with band energies, 9 runs (8 atoms, 560 k-points, spin-polarised): from 30 s (bands at 300 k-points) to 92 s (bands at 717 k-points) on 16 vCPUs (Intel Xeon), summing to 7.5 min.", "BoltzTraP2, band interpolation and Boltzmann transport, 4 runs (8 atoms, 7 bands): from 5 s (300 irreducible k-points) to 34 s (2,151 irreducible k-points) on 4 vCPUs (Intel Xeon), summing to 50 s.", "Together these used 2.1 vCPU-hours."]}}